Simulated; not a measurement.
{"formula": "Cs3Sr2PbBr9", "space_group": "P-3m1", "property": "refractive index and optical absorption", "method": {"name": "r²SCAN+rVV10 by independent particles, moved to HSE06's gap, without excitons, local fields, phonons or spin–orbit coupling", "program": "dft", "known_error": "In our tests on 54 crystals with direct gaps over 1.2 eV, it missed the refractive index measured below the gap by 3% on average, while Abbe numbers were about a quarter too high, and absorption near the edge was often only half the measured."}, "notes": ["If p, d or f levels of Pb form a band edge, spin–orbit coupling mixes them, which can shrink the spread between polarisations.", "The onsets share the error of HSE06's gap. In our tests on ten halides of Tl or Pb, HSE06 without spin–orbit coupling missed the measured gap by 0.3 eV on average, either way.", "In our tests on five halides of Tl or Pb, HSE06's gap with the coupling was 0.4 to 1.0 eV narrower than the measured one.", "The remaining notes are on the crystal's structure and ground state.", "Without spin–orbit coupling, the gap in r²SCAN+rVV10 of a halide of Tl or Pb is typically about 10% too narrow.", "With spin–orbit coupling a gap in r²SCAN+rVV10 is usually too narrow, so it needn't be nearer the real one than the gap without."], "caution": "Some of these results are doubtful; see the notes after them.", "values": {"refractive_index_at_long_wavelengths": 1.76, "electronic_permittivity": 3.1, "refractive_index_at_589_nm": 1.8, "birefringence_at_long_wavelengths": 0.001, "birefringence_at_589_nm": 0.001, "abbe_number": 26, "onset_of_direct_absorption_at_1_per_μm_eV": 5.01, "onset_above_band_gap_eV": 0.17, "onset_of_direct_absorption_at_10_per_μm_eV": 5.15, "direct_absorption_at_589_nm_per_μm": 0, "efficiency_of_an_ideal_solar_cell_0.5_μm_thick_by_direct_absorption_percent": 0.0}, "structure": {"cell": {"a": 8.356, "c": 10.234}, "sites": [["Cs", "1a", 0, 0, 0], ["Cs", "2d", "1/3", "2/3", 0.3385], ["Sr", "2d", "1/3", "2/3", 0.8341], ["Pb", "1b", 0, 0, 0.5], ["Br", "3e", 0.5, 0, 0], ["Br", "6i", 0.1669, 0.8331, 0.666]], "relaxed_in": "r²SCAN+rVV10", "starting_structure": "a calculated one from the Alexandria database"}, "ground_state": {"method": "r²SCAN+rVV10", "program": "dft", "energy_above_hull_meV_per_atom": 48, "magnetic_order": "none"}, "notes_on_the_results": {"notes": ["Every transition is moved up by 0.45 eV, which makes the least direct gap 4.94 eV, as in HSE06. The band gap in HSE06 is 4.84 eV, and without phonons nothing is absorbed between the two.", "The transition across r²SCAN+rVV10's least direct gap, at A, is allowed: its Kane energy 2|p|²/m is 1.41 eV, as a mean over polarisations (0.00 across c and 4.2 along c).", "Some polarisation reaches 1 per μm at 4.95 eV, and at 5.10 eV all of them do, a spread of 0.15 eV. By axis, it is first reached at 5.10 eV across c and 4.95 eV along c.", "Up to 12 eV, the mean ε₂, smoothed by 0.1 eV, has 5 peaks, of which the lowest in energy and the most prominent are 2.9 at 5.5 eV, 3.1 at 6.0 eV, 4.5 at 7.6 eV and 2.8 at 10.4 eV.", "Spin–orbit coupling, which is left out, narrows the least direct gap by 0.74 eV, and may move the onsets by as much."]}, "run_times": {"this_property": ["HSE06 single point with band energies (15 atoms, 18 k-points, bands at 2 k-points): 48 s on 16 vCPUs (Intel Xeon).", "r²SCAN+rVV10 single point with independent-particle optics (15 atoms, 36 k-points, 175 bands, k·p interpolation between the k-points): 5.2 min on 4 vCPUs (Intel Xeon).", "r²SCAN+rVV10 single point with independent-particle optics (15 atoms, 36 k-points, 1 k-point for the optics, 57 empty bands): 2.1 min on 4 vCPUs (Intel Xeon).", "Together these used 42 vCPU-minutes."]}}